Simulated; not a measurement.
{"property": "adsorption energy", "adsorbate": "SiH2(NHtBu)2", "adsorbate_name": "bis(tert-butylamino)silane", "adsorbate_formula": "C8H22N2Si", "surface": "bare bixbyite Y₂O₃(111)", "series": ["Adsorption of the disubstituted silanes, SiH2X2, on bare bixbyite Y₂O₃(111), changing the group X", "Adsorption of SiH2(NHtBu)2 on bare oxides, changing the oxide", "Adsorption of SiH2(NHtBu)2 on bixbyite Y₂O₃(111), changing how the surface is ended"], "definition": "The energy of the slab with one adsorbate, less those of the relaxed clean slab and the free adsorbate, so that a negative one means binding. It has no zero-point, thermal or spin–orbit term.", "method": "Plane-wave PAW DFT, with a dipole correction and Gaussian smearing of 0.01 eV, extrapolated to none. r²SCAN+rVV10 relaxed the slabs at a cutoff of 570 eV with the Γ point. rev-vdW-DF2, RPBE-D3, HSE06-D3 and ωB97M-V are self-consistent single points on those structures, at 510 eV (570 for ωB97M-V). D3 is the dftd3 library's, with zero damping for RPBE and Becke–Johnson damping for HSE06. The free adsorbate is in a box, at Γ, relaxed from a conformer that the learned potential OrbMol chose. The DFT code's cutoffs are the middle of a smooth edge, and its single points have its search for lower electronic states. The slab's runs have no spin, and that with the adsorbate was tested for a magnetic state.", "slab": "The slab was cut from the bulk crystal, with 3 trilayers, of which the lowest is held. Its back is bare and relaxed. Its cell has 72 O and 48 Y, and one adsorbate on one side, which is 0.52 per nm².", "search": "The learned potential PET-MAD with D3 and another learned potential proposed poses from 240 starts and 48 further moves. DFT took a few steps in 10 trials, and went on to relax 4. The search was for the whole molecule, and didn't look for its reactions, whose products may lie much lower. Starts were put in contact, so a barrier may lie between the gas and a structure here.", "known_errors": "Against 25 measured energies of small molecules on bare MgO, TiO₂ and ZnO, r²SCAN+rVV10 passed our check. It missed them by 0.12 eV on average (20% of their mean), always binding too strongly, and changes between like cases by 0.08 eV (23%). The other methods' errors in the energies were 9% in rev-vdW-DF2, 17% in RPBE-D3, 24% in HSE06-D3 and 19% in ωB97M-V. None of those adsorbates had Si, so this case counts as unchecked. In 76 adsorptions of molecules on silicon and, less often, its oxide and nitride, mostly weak ones, the mean differences from our values corrected to CCSD(T) were 8% (0.05 eV) for r²SCAN+rVV10, 10% for rev-vdW-DF2, 12% for ωB97M-V, 15% for RPBE-D3 and 17% for HSE06-D3. In 70 random cases, two searches that were at least as thorough as this one differed by over 0.05 eV in five (by up to 1.2 eV, or about 50%), and in a sixth only one of them found a minimum with the molecule whole. So a lower structure is missed in a few per cent or more. In 25 cases, 1.3 to 2 times the area moved the energy by 0.02 eV on average (1%), and 0.19 at most. In 27 cases on nine crystalline faces, a slab half as thick again moved it by 0.01 eV on average (1%) and 0.08 at most, but on rutile TiO₂(110) the thickness moved it by up to 0.3 eV (12%).", "adsorption_energy_eV": {"r²SCAN+rVV10": -2.31, "rev-vdW-DF2": -1.94, "RPBE-D3": -2.05, "HSE06-D3": -2.66, "ωB97M-V": -2.44}, "agreement": "The 5 functionals agree on the sign. They span 0.72 eV, or 31% of r²SCAN+rVV10's value.", "log10_of_the_desorption_rate_per_s": {"about": "Only an estimate, which takes the binding energy for the barrier. Its prefactor of 1e16 per second is assumed, and could be off by two or three powers of ten. Each 0.1 eV of error in the energy is about another, and r²SCAN+rVV10 mostly binds too strongly, so the true rate is probably higher, and may lie outside the range. A reaction may come first.", "150 °C": {"r²SCAN+rVV10": -12, "range_over_the_functionals": [-16, -7]}, "300 °C": {"r²SCAN+rVV10": -4, "range_over_the_functionals": [-7, -1]}}, "in_r²SCAN+rVV10": {"geometry": {"about": "A bond here is a distance within 0.4 Å of the sum of two covalent radii, or 0.3 Å with H.", "binding": "2 of its N are each bonded to 1 Y of the surface; its Si is bonded to 1 O of the surface.", "bonds_to_the_surface": {"adsorbate N (which had bonds to 1 C, 1 H and 1 Si) to surface Y (which had bonds to 5 O)": {"ang": [2.49, 2.65], "bond_index_ICOBI": [0.34, 0.28]}, "adsorbate Si (which had bonds to 2 H and 2 N) to surface O (which had bonds to 3 Y)": {"ang": [1.68], "bond_index_ICOBI": [0.72]}}, "height_of_its_lowest_N_over_the_outermost_O_ang": 1.18, "its_most_changed_bonds_free_and_adsorbed_ang": {"Si–N": [[1.72, 1.943], [1.712, 1.91]], "Si–H": [[1.484, 1.546], [1.489, 1.487]], "C–N": [[1.469, 1.485], [1.468, 1.481]]}, "largest_move_in_the_slab_but_for_H_ang": {"O": 0.34}, "shortest_distance_to_its_periodic_images_ang": 6.45}, "parts_of_the_energy_eV": {"straining_the_slab": 0.85, "straining_the_adsorbate": 4.17, "between_its_periodic_images_without_the_slab": 0.0, "joining_the_two_in_those_shapes": -7.33}, "rVV10's_term_within_the_whole_eV": -0.75, "bader_charges_e": {"net_on_the_adsorbate's_atoms": 0.0, "at_its_closest_bonds_before_and_after": {"adsorbate Si (which had bonds to 2 H and 2 N)": [3.03, 3.05], "surface O (which had bonds to 3 Y)": [-1.46, -1.6], "adsorbate N (which had bonds to 1 C, 1 H and 1 Si)": [-1.55, -1.41], "surface Y (which had bonds to 5 O)": [2.19, 2.21]}}, "dipole_of_the_free_adsorbate_debye": 1.26, "shift_of_the_vacuum_level_on_adsorption_eV": -0.14, "other_relaxed_structures": [{"binding": "Its Si is bonded to 1 O of the surface; 1 of its N is bonded to 1 Y of the surface; 2 of its H are each bonded to 1 Y of the surface; 1 of its C is bonded to 1 Y of the surface.", "closest_bonds": ["adsorbate Si (which had bonds to 2 H and 2 N) to surface O (which had bonds to 3 Y), 1.71 Å", "adsorbate N (which had bonds to 1 C, 1 H and 1 Si) to surface Y (which had bonds to 5 O), 2.58 Å"], "energy_from_the_same_zero_eV": -2.24}, {"binding": "Its Si is bonded to 1 O of the surface; 1 of its N is bonded to 1 Y of the surface; 1 of its H is bonded to 1 Y of the surface.", "closest_bonds": ["adsorbate Si (which had bonds to 2 H and 2 N) to surface O (which had bonds to 3 Y), 1.71 Å", "adsorbate N (which had bonds to 1 C, 1 H and 1 Si) to surface Y (which had bonds to 5 O), 2.58 Å"], "energy_from_the_same_zero_eV": -2.23}], "structure": {"about": "In Å, from the slab's nearest atom, with z along the outward normal.", "cell_ang": [[14.966, 0.0, 0.0], [-7.483, 12.961, 0.0], [0.0, 0.0, 32.0]], "adsorbate": ["Si -0.84 -0.01 1.46", "H -2.36 -0.03 1.19", "H -0.07 0.02 2.73", "C -1.57 4.17 1.98", "C -1.75 2.69 2.34", "C -3.24 2.37 2.37", "C -1.16 2.48 3.75", "N -1.06 1.88 1.31", "H -2.07 4.84 2.68", "H -0.51 4.44 1.98", "H -1.99 4.37 0.98", "H -3.43 1.36 2.71", "H -3.77 3.06 3.04", "H -3.68 2.47 1.37", "H -1.62 3.16 4.47", "H -0.08 2.66 3.74", "H -1.33 1.46 4.09", "H -0.11 2.28 1.24", "C 0.84 -2.73 2.88", "C -0.66 -2.80 2.64", "C -1.42 -2.37 3.91", "C -1.06 -4.24 2.31", "N -1.04 -1.94 1.49", "H 1.39 -3.01 1.98", "H 1.15 -1.72 3.17", "H 1.12 -3.41 3.69", "H -1.16 -1.35 4.19", "H -2.50 -2.42 3.74", "H -1.18 -3.02 4.75", "H -0.50 -4.60 1.44", "H -2.13 -4.31 2.10", "H -0.84 -4.93 3.13", "H -2.04 -2.06 1.39"], "nearest_atoms_of_the_slab": ["O 0.00 0.00 0.00", "O 1.68 3.31 0.14", "O 1.79 -3.10 -0.37", "Y -0.18 -2.19 -0.84", "Y -1.89 1.05 -1.06", "O -2.00 5.10 -1.54", "O -0.17 -6.68 -0.21", "Y 0.06 4.53 -0.75", "O -3.72 2.17 -1.31", "O -2.30 -1.22 -1.31", "Y -4.10 4.44 -0.92", "Y 1.64 1.43 -0.96", "Y -2.13 -5.75 -0.73", "O -0.33 2.49 -1.69", "Y 1.42 -5.28 -0.71", "O -0.59 -4.24 -1.52", "O -5.98 3.53 -0.34", "O -0.10 6.69 -0.20", "O -4.16 6.59 -0.32", "Y -4.28 -2.27 -1.13", "Y -2.10 7.36 -0.70", "Y -5.88 1.49 -1.14", "O -3.98 -6.52 0.14", "Y 3.70 -2.00 -0.71"]}}, "orbital_levels_from_the_vacuum_eV": {"about": "A thin slab's edges differ from a thick crystal's, and may be those of either face. An empty level within 1.2 eV of the vacuum is left out.", "r²SCAN+rVV10": {"clean_slab_over_the_whole_zone": {"highest_filled": -5.7, "lowest_empty": -2.19}, "free_adsorbate": {"highest_filled": -5.37}, "with_the_adsorbate_on_the_mesh": {"highest_filled": -5.31, "lowest_empty": -2.0, "shares_of_those_on_the_adsorbate": [0.87, 0.03]}}, "HSE06": {"clean_slab_over_the_whole_zone": {"highest_filled": -6.37, "lowest_empty": -1.99}, "free_adsorbate": {"highest_filled": -6.06}, "with_the_adsorbate_on_the_mesh": {"highest_filled": -5.89, "lowest_empty": -1.82, "shares_of_those_on_the_adsorbate": [0.89, 0.02]}}}, "runs_below": "They are those on the slab with its adsorbate, and any that ran out of memory. The references' had like inputs, and are left out with their warnings. The first steps were stopped after six on purpose, which the DFT code can call a failure.", "run_times": ["relaxations with a learned potential, and not DFT (153 atoms): 49 s on one shared H100.", "search for poses with the learned potential PET-MAD-S 1.6.0 and D3 (153 atoms): 1,775 s on 16 vCPUs (AMD EPYC).", "r²SCAN+rVV10 first steps from several poses in the DFT code, 3 runs (153 atoms): 759 to 1,015 s each on 8 vCPUs (AMD EPYC, Intel Xeon).", "r²SCAN+rVV10 relaxation, 4 runs (153 atoms): 128 to 927 s each on 8 vCPUs (AMD EPYC, Intel Xeon).", "r²SCAN+rVV10 single point, 3 runs (153 atoms): 246 to 1,320 s each on 16 vCPUs (AMD EPYC, Intel Xeon).", "rev-vdW-DF2 and RPBE single points (153 atoms): 262 s on 8 vCPUs (Intel Xeon).", "HSE06 single point (153 atoms): 1,073 s on 8 vCPUs (AMD EPYC).", "run in the DFT code that needed more memory: 341 s on 8 vCPUs (AMD EPYC).", "ωB97M-V single point (153 atoms): 2,605 s on 16 vCPUs (Intel Xeon)."]}